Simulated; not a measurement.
{"series": "The ions of CuX2, in the gas", "what_changes": "the ligand X", "about": "These values are gathered from the members' own records, and the series may have further members that aren't given here. A pair of members is compared in the methods that have both. The methods disagree on it if two put it in opposite orders, each by more than any stated margin, and it's otherwise too close to tell if one is within that margin. Signs are counted likewise. A percentage is null where the mean size is within the margin. Agreement between methods doesn't show that they're right.", "quantities": [{"quantity": "the vertical ionisation energy, in eV", "methods_and_checks": ["Single points in PySCF, in a triple-zeta basis with diffuse functions (quadruple zeta for CCSD(T)), on ωB97X-D3(BJ) structures, with a shared spin–orbit shift and, unless the value is vertical, zero-point energy. A member may never have been made. The check that follows covers only the members that are marked as within it. On 24 measured vertical ionisation energies of transition metals' compounds (d⁰ and d¹⁰ halides and oxides, metallocenes and two carbonyls), ωB97M-V is off by a mean of 0.22 eV (2.3%), which passes the limit of 5% that was set beforehand, as do its trends."], "members": [{"member": "CuCp2 (X = Cp)", "note": "In ωB97M-V, CuCp2⁺ at the neutral's structure is a mixture of spins (⟨S²⟩ is 0.53, against 0.00 for a pure singlet), and no energy is corrected for that.", "ωB97M-V": 7.17, "PBE0-D3(BJ)": 6.95, "r²SCAN-D4": 6.74, "B2GP-PLYP-D3(BJ)": 6.41}, {"member": "Cu(MeCp)2 (X = MeCp, methylcyclopentadienyl)", "note": "In ωB97M-V, Cu(MeCp)2⁺ at the neutral's structure is a mixture of spins (⟨S²⟩ is 0.48, against 0.00 for a pure singlet), and no energy is corrected for that.", "ωB97M-V": 6.96, "PBE0-D3(BJ)": 6.84, "r²SCAN-D4": 6.68, "B2GP-PLYP-D3(BJ)": 6.43}, {"member": "Cu(allyl)2 (X = allyl, allyl)", "note": "In ωB97M-V, Cu(allyl)2⁺ at the neutral's structure is a mixture of spins (⟨S²⟩ is 0.30, against 0.00 for a pure singlet), and no energy is corrected for that.", "ωB97M-V": 6.32, "PBE0-D3(BJ)": 6.27, "r²SCAN-D4": 6.21, "B2GP-PLYP-D3(BJ)": 6.39, "CCSD(T)": 6.27}, {"member": "CuH2 (X = H)", "note": "In ωB97M-V, CuH2⁺ at the neutral's structure is a mixture of spins (⟨S²⟩ is 0.30, against 0.00 for a pure singlet), and no energy is corrected for that.", "ωB97M-V": 9.87, "PBE0-D3(BJ)": 9.85, "r²SCAN-D4": 9.83, "B2GP-PLYP-D3(BJ)": 9.25, "CCSD(T)": 9.54}, {"member": "CuMe2 (X = Me)", "note": "In ωB97M-V, CuMe2⁺ at the neutral's structure is a mixture of spins (⟨S²⟩ is 0.38, against 0.00 for a pure singlet), and no energy is corrected for that.", "ωB97M-V": 8.52, "PBE0-D3(BJ)": 8.45, "r²SCAN-D4": 8.32, "B2GP-PLYP-D3(BJ)": 7.89, "CCSD(T)": 8.3}, {"member": "CuF2 (X = F)", "note": "It's within the check. In r²SCAN-D4, CuF2⁺ at the neutral's structure slid away from the electronic state that it started in.", "ωB97M-V": 13.15, "PBE0-D3(BJ)": 12.77, "r²SCAN-D4": 12.23, "B2GP-PLYP-D3(BJ)": 13.35, "CCSD(T)": 13.43}, {"member": "CuCl2 (X = Cl)", "note": "It's within the check.", "ωB97M-V": 11.14, "PBE0-D3(BJ)": 11.01, "r²SCAN-D4": 10.62, "B2GP-PLYP-D3(BJ)": 10.41, "CCSD(T)": 11.08}, {"member": "CuBr2 (X = Br)", "note": "It's within the check.", "ωB97M-V": 10.05, "PBE0-D3(BJ)": 10.11, "r²SCAN-D4": 9.84, "B2GP-PLYP-D3(BJ)": 9.33, "CCSD(T)": 10.0}, {"member": "CuI2 (X = I)", "note": "It's within the check. The double hybrid lies 0.90 eV outside the other functionals' range for this value. Either side may be wrong, as where one determinant describes a species badly. The spin–orbit shift, which is only rough for a transition metal's ions, is 0.33 eV for this value.", "ωB97M-V": 8.73, "PBE0-D3(BJ)": 8.96, "r²SCAN-D4": 8.82, "B2GP-PLYP-D3(BJ)": 7.84, "CCSD(T)": 8.67}, {"member": "Cu(NH2)2 (X = NH2, amido)", "note": "The double hybrid lies 0.77 eV outside the other functionals' range for this value. Either side may be wrong, as where one determinant describes a species badly. In ωB97M-V, Cu(NH2)2⁺ at the neutral's structure is a mixture of spins (⟨S²⟩ is 0.91, against 0.00 for a pure singlet), and no energy is corrected for that.", "ωB97M-V": 8.11, "PBE0-D3(BJ)": 8.08, "r²SCAN-D4": 8.05, "B2GP-PLYP-D3(BJ)": 7.29, "CCSD(T)": 8.02}, {"member": "Cu(NMe2)2 (X = NMe2, dimethylamido)", "note": "The double hybrid lies 0.69 eV outside the other functionals' range for this value. Either side may be wrong, as where one determinant describes a species badly. In ωB97M-V, Cu(NMe2)2⁺ at the neutral's structure is a mixture of spins (⟨S²⟩ is 0.94, against 0.00 for a pure singlet), and no energy is corrected for that.", "ωB97M-V": 6.53, "PBE0-D3(BJ)": 6.55, "r²SCAN-D4": 6.56, "B2GP-PLYP-D3(BJ)": 5.84}, {"member": "Cu(OH)2 (X = OH, hydroxo)", "note": "In ωB97M-V, Cu(OH)2⁺ at the neutral's structure is a mixture of spins (⟨S²⟩ is 0.86, against 0.00 for a pure singlet), and no energy is corrected for that.", "ωB97M-V": 10.53, "PBE0-D3(BJ)": 10.46, "r²SCAN-D4": 10.32, "B2GP-PLYP-D3(BJ)": 10.01, "CCSD(T)": 10.54}, {"member": "Cu(OMe)2 (X = OMe, methoxo)", "note": "In ωB97M-V, Cu(OMe)2⁺ at the neutral's structure is a mixture of spins (⟨S²⟩ is 0.91, against 0.00 for a pure singlet), and no energy is corrected for that.", "ωB97M-V": 8.97, "PBE0-D3(BJ)": 8.9, "r²SCAN-D4": 8.82, "B2GP-PLYP-D3(BJ)": 8.38, "CCSD(T)": 9.02}, {"member": "Cu(O2CH)2 (X = O2CH, formato)", "note": "CCSD(T) is unsure, since its triples move it by 0.73 eV for this value. In ωB97M-V, Cu(O2CH)2⁺ at the neutral's structure is a mixture of spins (⟨S²⟩ is 0.36, against 0.00 for a pure singlet), and no energy is corrected for that.", "ωB97M-V": 10.61, "PBE0-D3(BJ)": 10.35, "r²SCAN-D4": 9.69, "B2GP-PLYP-D3(BJ)": 9.86, "CCSD(T)": 10.39}, {"member": "Cu(OAc)2 (X = OAc, acetato)", "note": "ωB97M-V lies 0.31 eV outside the other functionals' range for this value, so the main value is unsure. In smaller compounds of transition metals where it did so, CCSD(T) usually lay towards the others. In ωB97M-V, Cu(OAc)2⁺ at the neutral's structure is a mixture of spins (⟨S²⟩ is 0.34, against 0.00 for a pure singlet), and no energy is corrected for that.", "ωB97M-V": 9.82, "PBE0-D3(BJ)": 9.51, "r²SCAN-D4": 8.82, "B2GP-PLYP-D3(BJ)": 9.04}, {"member": "Cu(acac)2 (X = acac, acetylacetonato)", "ωB97M-V": 8.27, "PBE0-D3(BJ)": 7.84, "r²SCAN-D4": 7.52, "B2GP-PLYP-D3(BJ)": 8.35}, {"member": "Cu(hfac)2 (X = hfac, hexafluoroacetylacetonato)", "ωB97M-V": 9.99, "PBE0-D3(BJ)": 9.58, "r²SCAN-D4": 9.23, "B2GP-PLYP-D3(BJ)": 10.16}, {"member": "Cu(thd)2 (X = thd, 2,2,6,6-tetramethyl-3,5-heptanedionato)", "ωB97M-V": 8.05, "PBE0-D3(BJ)": 7.61, "r²SCAN-D4": 7.3, "B2GP-PLYP-D3(BJ)": 8.11}, {"member": "Cu(Me-amd)2 (X = Me-amd, N,N'-dimethylacetamidinato)", "ωB97M-V": 7.0, "PBE0-D3(BJ)": 6.68, "r²SCAN-D4": 6.35, "B2GP-PLYP-D3(BJ)": 7.09}, {"member": "Cu(dmae)2 (X = dmae, 2-dimethylaminoethoxo)", "note": "ωB97M-V lies 0.34 eV outside the other functionals' range for this value, so the main value is unsure. In smaller compounds of transition metals where it did so, CCSD(T) usually lay towards the others.", "ωB97M-V": 7.26, "PBE0-D3(BJ)": 6.91, "r²SCAN-D4": 6.38, "B2GP-PLYP-D3(BJ)": 6.38}, {"member": "Cu(dmap)2 (X = dmap, 1-dimethylamino-2-propoxo)", "note": "ωB97M-V lies 0.35 eV outside the other functionals' range for this value, so the main value is unsure. In smaller compounds of transition metals where it did so, CCSD(T) usually lay towards the others.", "ωB97M-V": 7.2, "PBE0-D3(BJ)": 6.85, "r²SCAN-D4": 6.31, "B2GP-PLYP-D3(BJ)": 6.32}], "agreement": {"margin": 0.05, "all methods": {"on_each_member's_sign": {"agree": 21, "disagree": 0}, "on_each_pair's_order": {"agree": 173, "disagree": 26, "too_close_to_tell": 11}}, "PBE0-D3(BJ) against ωB97M-V": {"on_each_member's_sign": {"agree": 21, "disagree": 0}, "on_each_pair's_order": {"agree": 201, "disagree": 4, "too_close_to_tell": 5}, "mean_difference": -0.177, "mean_absolute_difference_as_percent_of_the_mean_size": 2.4, "mean_absolute_difference_in_changes_between_members_as_percent_of_their_mean_size": 10.7}, "r²SCAN-D4 against ωB97M-V": {"on_each_member's_sign": {"agree": 21, "disagree": 0}, "on_each_pair's_order": {"agree": 190, "disagree": 11, "too_close_to_tell": 9}, "mean_difference": -0.458, "mean_absolute_difference_as_percent_of_the_mean_size": 5.3, "mean_absolute_difference_in_changes_between_members_as_percent_of_their_mean_size": 21.1}, "B2GP-PLYP-D3(BJ) against ωB97M-V": {"on_each_member's_sign": {"agree": 21, "disagree": 0}, "on_each_pair's_order": {"agree": 184, "disagree": 15, "too_close_to_tell": 11}, "mean_difference": -0.482, "mean_absolute_difference_as_percent_of_the_mean_size": 6.2, "mean_absolute_difference_in_changes_between_members_as_percent_of_their_mean_size": 21.4}, "CCSD(T) against ωB97M-V": {"on_each_member's_sign": {"agree": 11, "disagree": 0}, "on_each_pair's_order": {"agree": 54, "disagree": 1}, "mean_difference": -0.0673, "mean_absolute_difference_as_percent_of_the_mean_size": 1.3, "mean_absolute_difference_in_changes_between_members_as_percent_of_their_mean_size": 8.6}}}, {"quantity": "the adiabatic ionisation energy, in eV", "methods_and_checks": ["Single points in PySCF, in a triple-zeta basis with diffuse functions (quadruple zeta for CCSD(T)), on ωB97X-D3(BJ) structures, with a shared spin–orbit shift and, unless the value is vertical, zero-point energy. A member may never have been made. Each ion has the lowest form that any start reached. Other isomers weren't searched for, and may lie lower. The check that follows covers only the members that are marked as within it. On 23 measured adiabatic ionisation energies of transition metals' compounds (small oxides, carbonyls, Cp compounds and three monofluorides), ωB97M-V is off by a mean of 0.22 eV (2.9%), which passes the limit of 5% that was set beforehand, as do its trends."], "members": [{"member": "CuCp2 (X = Cp)", "note": "CuCp2⁺ has 2 stretched or broken Cu–C bonds (3.12 Å) and 1 new C–C contact at a bonding distance (1.56 Å). So this value isn't comparable with an intact ion's.", "ωB97M-V": 6.13, "PBE0-D3(BJ)": 6.25, "r²SCAN-D4": 6.63, "B2GP-PLYP-D3(BJ)": 5.57}, {"member": "Cu(MeCp)2 (X = MeCp, methylcyclopentadienyl)", "note": "The methods disagree on the spin of Cu(MeCp)2⁺: the singlet is lower in B2GP-PLYP-D3(BJ), by up to 0.20 eV. The relaxed Cu(MeCp)2⁺ is taken as the triplet in every method.", "ωB97M-V": 6.57, "PBE0-D3(BJ)": 6.44, "r²SCAN-D4": 6.27, "B2GP-PLYP-D3(BJ)": 5.84}, {"member": "Cu(allyl)2 (X = allyl, allyl)", "ωB97M-V": 5.83, "PBE0-D3(BJ)": 5.82, "r²SCAN-D4": 5.76, "B2GP-PLYP-D3(BJ)": 5.48, "CCSD(T)": 5.65}, {"member": "CuH2 (X = H)", "note": "CuH2⁺ has 1 new H–H contact at a bonding distance (0.78 Å). So this value isn't comparable with an intact ion's. The double hybrid lies 0.69 eV outside the other functionals' range for this value. Either side may be wrong, as where one determinant describes a species badly.", "ωB97M-V": 6.65, "PBE0-D3(BJ)": 6.82, "r²SCAN-D4": 7.33, "B2GP-PLYP-D3(BJ)": 5.95, "CCSD(T)": 6.52}, {"member": "CuMe2 (X = Me)", "note": "CuMe2⁺ has 1 new C–C contact at a bonding distance (1.55 Å). So this value isn't comparable with an intact ion's.", "ωB97M-V": 6.33, "PBE0-D3(BJ)": 6.51, "r²SCAN-D4": 7.1, "B2GP-PLYP-D3(BJ)": 5.74, "CCSD(T)": 6.26}, {"member": "CuF2 (X = F)", "note": "The methods disagree on the spin of CuF2⁺: the singlet is lower in B2GP-PLYP-D3(BJ), by up to 0.05 eV. The relaxed CuF2⁺ is taken as the triplet in every method. In B2GP-PLYP-D3(BJ) the adiabatic ionisation energy is above the vertical one, by up to 0.27 eV in electronic energy, which a method's own lowest structures and states couldn't give. These are single points on ωB97X-D3(BJ)'s, so at least one of the two values is poor there. Its own record has more doubts.", "ωB97M-V": 13.1, "PBE0-D3(BJ)": 12.77, "r²SCAN-D4": 12.24, "B2GP-PLYP-D3(BJ)": 13.6, "CCSD(T)": 13.41}, {"member": "CuCl2 (X = Cl)", "note": "CuCl2⁺ has 1 new Cl–Cl contact at a bonding distance (2.01 Å). So this value isn't comparable with an intact ion's. In r²SCAN-D4 the adiabatic ionisation energy is above the vertical one, by up to 0.69 eV in electronic energy, which a method's own lowest structures and states couldn't give. These are single points on ωB97X-D3(BJ)'s, so at least one of the two values is poor there.", "ωB97M-V": 10.45, "PBE0-D3(BJ)": 10.71, "r²SCAN-D4": 11.31, "B2GP-PLYP-D3(BJ)": 9.93, "CCSD(T)": 10.46}, {"member": "CuBr2 (X = Br)", "note": "The double hybrid lies 0.60 eV outside the other functionals' range for this value. Either side may be wrong, as where one determinant describes a species badly. In r²SCAN-D4 the adiabatic ionisation energy is above the vertical one, by up to 0.12 eV in electronic energy, which a method's own lowest structures and states couldn't give. These are single points on ωB97X-D3(BJ)'s, so at least one of the two values is poor there. Its own record has more doubts.", "ωB97M-V": 9.99, "PBE0-D3(BJ)": 10.11, "r²SCAN-D4": 9.91, "B2GP-PLYP-D3(BJ)": 9.31, "CCSD(T)": 9.96}, {"member": "CuI2 (X = I)", "note": "The double hybrid lies 0.87 eV outside the other functionals' range for this value. Either side may be wrong, as where one determinant describes a species badly. The spin–orbit shift, which is only rough for a transition metal's ions, is 0.36 eV for this value. Its own record has more doubts.", "ωB97M-V": 8.66, "PBE0-D3(BJ)": 8.93, "r²SCAN-D4": 8.86, "B2GP-PLYP-D3(BJ)": 7.78, "CCSD(T)": 8.6}, {"member": "Cu(NH2)2 (X = NH2, amido)", "note": "Cu(NH2)2⁺ has 1 new N–N contact at a bonding distance (1.44 Å). So this value isn't comparable with an intact ion's. In r²SCAN-D4 the adiabatic ionisation energy is above the vertical one, by up to 0.34 eV in electronic energy, which a method's own lowest structures and states couldn't give. These are single points on ωB97X-D3(BJ)'s, so at least one of the two values is poor there.", "ωB97M-V": 7.62, "PBE0-D3(BJ)": 7.83, "r²SCAN-D4": 8.58, "B2GP-PLYP-D3(BJ)": 7.05, "CCSD(T)": 7.69}, {"member": "Cu(NMe2)2 (X = NMe2, dimethylamido)", "note": "The double hybrid lies 0.66 eV outside the other functionals' range for this value. Either side may be wrong, as where one determinant describes a species badly. The triplet of Cu(NMe2)2⁺ lies too close to its singlet to be sure of its spin. Its own record has more doubts.", "ωB97M-V": 6.39, "PBE0-D3(BJ)": 6.45, "r²SCAN-D4": 6.52, "B2GP-PLYP-D3(BJ)": 5.73}, {"member": "Cu(OH)2 (X = OH, hydroxo)", "ωB97M-V": 10.26, "PBE0-D3(BJ)": 10.16, "r²SCAN-D4": 10.0, "B2GP-PLYP-D3(BJ)": 9.83, "CCSD(T)": 10.4}, {"member": "Cu(OMe)2 (X = OMe, methoxo)", "note": "The singlet of Cu(OMe)2⁺ lies too close to its triplet to be sure of its spin.", "ωB97M-V": 8.7, "PBE0-D3(BJ)": 8.62, "r²SCAN-D4": 8.58, "B2GP-PLYP-D3(BJ)": 8.16, "CCSD(T)": 8.84}, {"member": "Cu(O2CH)2 (X = O2CH, formato)", "note": "CCSD(T) is unsure, since its triples move it by 0.73 eV for this value.", "ωB97M-V": 10.1, "PBE0-D3(BJ)": 9.86, "r²SCAN-D4": 9.25, "B2GP-PLYP-D3(BJ)": 9.58, "CCSD(T)": 9.79}, {"member": "Cu(OAc)2 (X = OAc, acetato)", "ωB97M-V": 9.26, "PBE0-D3(BJ)": 8.98, "r²SCAN-D4": 8.37, "B2GP-PLYP-D3(BJ)": 8.72}, {"member": "Cu(acac)2 (X = acac, acetylacetonato)", "note": "In r²SCAN-D4 the adiabatic ionisation energy is above the vertical one, by up to 0.11 eV in electronic energy, which a method's own lowest structures and states couldn't give. These are single points on ωB97X-D3(BJ)'s, so at least one of the two values is poor there. The singlet of Cu(acac)2⁺ lies too close to its triplet to be sure of its spin.", "ωB97M-V": 7.84, "PBE0-D3(BJ)": 7.75, "r²SCAN-D4": 7.58, "B2GP-PLYP-D3(BJ)": 7.93}, {"member": "Cu(hfac)2 (X = hfac, hexafluoroacetylacetonato)", "note": "The singlet of Cu(hfac)2⁺ lies too close to its triplet to be sure of its spin.", "ωB97M-V": 9.52, "PBE0-D3(BJ)": 9.44, "r²SCAN-D4": 9.27, "B2GP-PLYP-D3(BJ)": 9.68}, {"member": "Cu(thd)2 (X = thd, 2,2,6,6-tetramethyl-3,5-heptanedionato)", "note": "The singlet of Cu(thd)2⁺ lies too close to its triplet to be sure of its spin.", "ωB97M-V": 7.59, "PBE0-D3(BJ)": 7.47, "r²SCAN-D4": 7.31, "B2GP-PLYP-D3(BJ)": 7.66}, {"member": "Cu(Me-amd)2 (X = Me-amd, N,N'-dimethylacetamidinato)", "note": "The methods disagree on the spin of Cu(Me-amd)2⁺: the singlet is lower in r²SCAN-D4, by up to 0.04 eV. The relaxed Cu(Me-amd)2⁺ is taken as the triplet in every method.", "ωB97M-V": 6.83, "PBE0-D3(BJ)": 6.69, "r²SCAN-D4": 6.41, "B2GP-PLYP-D3(BJ)": 6.94}, {"member": "Cu(dmae)2 (X = dmae, 2-dimethylaminoethoxo)", "ωB97M-V": 6.78, "PBE0-D3(BJ)": 6.55, "r²SCAN-D4": 6.05, "B2GP-PLYP-D3(BJ)": 6.09}, {"member": "Cu(dmap)2 (X = dmap, 1-dimethylamino-2-propoxo)", "ωB97M-V": 6.72, "PBE0-D3(BJ)": 6.48, "r²SCAN-D4": 5.99, "B2GP-PLYP-D3(BJ)": 6.02}], "agreement": {"margin": 0.05, "all methods": {"on_each_member's_sign": {"agree": 21, "disagree": 0}, "on_each_pair's_order": {"agree": 177, "disagree": 29, "too_close_to_tell": 4}}, "PBE0-D3(BJ) against ωB97M-V": {"on_each_member's_sign": {"agree": 21, "disagree": 0}, "on_each_pair's_order": {"agree": 193, "disagree": 7, "too_close_to_tell": 10}, "mean_difference": -0.0324, "mean_absolute_difference_as_percent_of_the_mean_size": 2.0, "mean_absolute_difference_in_changes_between_members_as_percent_of_their_mean_size": 10.2}, "r²SCAN-D4 against ωB97M-V": {"on_each_member's_sign": {"agree": 21, "disagree": 0}, "on_each_pair's_order": {"agree": 180, "disagree": 24, "too_close_to_tell": 6}, "mean_difference": -0.0952, "mean_absolute_difference_as_percent_of_the_mean_size": 6.0, "mean_absolute_difference_in_changes_between_members_as_percent_of_their_mean_size": 31.4}, "B2GP-PLYP-D3(BJ) against ωB97M-V": {"on_each_member's_sign": {"agree": 21, "disagree": 0}, "on_each_pair's_order": {"agree": 203, "disagree": 3, "too_close_to_tell": 4}, "mean_difference": -0.416, "mean_absolute_difference_as_percent_of_the_mean_size": 6.2, "mean_absolute_difference_in_changes_between_members_as_percent_of_their_mean_size": 18.5}, "CCSD(T) against ωB97M-V": {"on_each_member's_sign": {"agree": 11, "disagree": 0}, "on_each_pair's_order": {"agree": 53, "disagree": 1, "too_close_to_tell": 1}, "mean_difference": -0.01, "mean_absolute_difference_as_percent_of_the_mean_size": 1.5, "mean_absolute_difference_in_changes_between_members_as_percent_of_their_mean_size": 7.9}}}, {"quantity": "the adiabatic electron affinity, in eV", "methods_and_checks": ["Single points in PySCF, in a triple-zeta basis with diffuse functions (quadruple zeta for CCSD(T)), on ωB97X-D3(BJ) structures, with a shared spin–orbit shift and, unless the value is vertical, zero-point energy. A member may never have been made. Each ion has the lowest form that any start reached. Other isomers weren't searched for, and may lie lower. The check that follows covers only the members that are marked as within it. On 36 measured adiabatic electron affinities of transition metals' compounds (mostly oxides and carbonyls, with only two halides), ωB97M-V is off by a mean of 0.20 eV (9.8%), which passes the limit of 12% that was set beforehand, as do its trends."], "members": [{"member": "CuCp2 (X = Cp)", "note": "CuCp2⁻ has 2 stretched or broken Cu–C bonds (3.03, 3.04 Å). So this value isn't comparable with an intact ion's. The double hybrid lies 0.68 eV outside the other functionals' range for this value. Either side may be wrong, as where one determinant describes a species badly.", "ωB97M-V": 2.18, "PBE0-D3(BJ)": 2.08, "r²SCAN-D4": 1.95, "B2GP-PLYP-D3(BJ)": 2.86}, {"member": "Cu(MeCp)2 (X = MeCp, methylcyclopentadienyl)", "ωB97M-V": 2.05, "PBE0-D3(BJ)": 1.89, "r²SCAN-D4": 1.72, "B2GP-PLYP-D3(BJ)": 2.57}, {"member": "Cu(allyl)2 (X = allyl, allyl)", "note": "Cu(allyl)2⁻ has 2 stretched or broken Cu–C bonds (3.78 Å). So this value isn't comparable with an intact ion's.", "ωB97M-V": 1.98, "PBE0-D3(BJ)": 1.78, "r²SCAN-D4": 1.54, "B2GP-PLYP-D3(BJ)": 1.99, "CCSD(T)": 1.89}, {"member": "CuH2 (X = H)", "note": "The double hybrid lies 0.67 eV outside the other functionals' range for this value. Either side may be wrong, as where one determinant describes a species badly.", "ωB97M-V": 2.49, "PBE0-D3(BJ)": 2.37, "r²SCAN-D4": 2.33, "B2GP-PLYP-D3(BJ)": 3.16, "CCSD(T)": 2.59}, {"member": "CuMe2 (X = Me)", "note": "The double hybrid lies 0.80 eV outside the other functionals' range for this value. Either side may be wrong, as where one determinant describes a species badly.", "ωB97M-V": 2.27, "PBE0-D3(BJ)": 2.1, "r²SCAN-D4": 2.02, "B2GP-PLYP-D3(BJ)": 3.07, "CCSD(T)": 2.53}, {"member": "CuF2 (X = F)", "ωB97M-V": 3.34, "PBE0-D3(BJ)": 3.2, "r²SCAN-D4": 3.32, "B2GP-PLYP-D3(BJ)": 3.9, "CCSD(T)": 3.42}, {"member": "CuCl2 (X = Cl)", "note": "It's within the check. The double hybrid lies 0.71 eV outside the other functionals' range for this value. Either side may be wrong, as where one determinant describes a species badly.", "ωB97M-V": 4.2, "PBE0-D3(BJ)": 3.97, "r²SCAN-D4": 3.77, "B2GP-PLYP-D3(BJ)": 4.92, "CCSD(T)": 4.38}, {"member": "CuBr2 (X = Br)", "note": "It's within the check. The double hybrid lies 0.76 eV outside the other functionals' range for this value. Either side may be wrong, as where one determinant describes a species badly.", "ωB97M-V": 4.2, "PBE0-D3(BJ)": 3.92, "r²SCAN-D4": 3.68, "B2GP-PLYP-D3(BJ)": 4.97, "CCSD(T)": 4.4}, {"member": "CuI2 (X = I)", "note": "The double hybrid lies 0.87 eV outside the other functionals' range for this value. Either side may be wrong, as where one determinant describes a species badly.", "ωB97M-V": 4.18, "PBE0-D3(BJ)": 3.83, "r²SCAN-D4": 3.56, "B2GP-PLYP-D3(BJ)": 5.05, "CCSD(T)": 4.29}, {"member": "Cu(NH2)2 (X = NH2, amido)", "note": "The double hybrid lies 0.84 eV outside the other functionals' range for this value. Either side may be wrong, as where one determinant describes a species badly.", "ωB97M-V": 1.72, "PBE0-D3(BJ)": 1.47, "r²SCAN-D4": 1.29, "B2GP-PLYP-D3(BJ)": 2.56, "CCSD(T)": 1.88}, {"member": "Cu(NMe2)2 (X = NMe2, dimethylamido)", "note": "The double hybrid lies 0.68 eV outside the other functionals' range for this value. Either side may be wrong, as where one determinant describes a species badly.", "ωB97M-V": 1.63, "PBE0-D3(BJ)": 1.32, "r²SCAN-D4": 1.08, "B2GP-PLYP-D3(BJ)": 2.31}, {"member": "Cu(OH)2 (X = OH, hydroxo)", "note": "The double hybrid lies 0.77 eV outside the other functionals' range for this value. Either side may be wrong, as where one determinant describes a species badly.", "ωB97M-V": 2.53, "PBE0-D3(BJ)": 2.31, "r²SCAN-D4": 2.18, "B2GP-PLYP-D3(BJ)": 3.3, "CCSD(T)": 2.71}, {"member": "Cu(OMe)2 (X = OMe, methoxo)", "note": "The double hybrid lies 0.78 eV outside the other functionals' range for this value. Either side may be wrong, as where one determinant describes a species badly.", "ωB97M-V": 2.55, "PBE0-D3(BJ)": 2.29, "r²SCAN-D4": 2.05, "B2GP-PLYP-D3(BJ)": 3.33, "CCSD(T)": 2.68}, {"member": "Cu(O2CH)2 (X = O2CH, formato)", "note": "Cu(O2CH)2⁻ has 2 stretched or broken Cu–O bonds (3.05 Å). So this value isn't comparable with an intact ion's. The double hybrid lies 0.68 eV outside the other functionals' range for this value. Either side may be wrong, as where one determinant describes a species badly.", "ωB97M-V": 2.86, "PBE0-D3(BJ)": 2.74, "r²SCAN-D4": 2.59, "B2GP-PLYP-D3(BJ)": 3.54, "CCSD(T)": 2.91}, {"member": "Cu(OAc)2 (X = OAc, acetato)", "note": "Cu(OAc)2⁻ has 2 stretched or broken Cu–O bonds (3.03 Å). So this value isn't comparable with an intact ion's. The double hybrid lies 0.68 eV outside the other functionals' range for this value. Either side may be wrong, as where one determinant describes a species badly.", "ωB97M-V": 2.46, "PBE0-D3(BJ)": 2.31, "r²SCAN-D4": 2.16, "B2GP-PLYP-D3(BJ)": 3.15}, {"member": "Cu(acac)2 (X = acac, acetylacetonato)", "ωB97M-V": 1.28, "PBE0-D3(BJ)": 1.11, "r²SCAN-D4": 1.0, "B2GP-PLYP-D3(BJ)": 1.77}, {"member": "Cu(hfac)2 (X = hfac, hexafluoroacetylacetonato)", "ωB97M-V": 2.96, "PBE0-D3(BJ)": 2.8, "r²SCAN-D4": 2.72, "B2GP-PLYP-D3(BJ)": 3.48}, {"member": "Cu(thd)2 (X = thd, 2,2,6,6-tetramethyl-3,5-heptanedionato)", "ωB97M-V": 1.36, "PBE0-D3(BJ)": 1.19, "r²SCAN-D4": 1.11, "B2GP-PLYP-D3(BJ)": 1.84}, {"member": "Cu(Me-amd)2 (X = Me-amd, N,N'-dimethylacetamidinato)", "note": "Cu(Me-amd)2⁻ has 2 stretched or broken Cu–N bonds (3.32, 4.11 Å). So this value isn't comparable with an intact ion's. The double hybrid lies 0.62 eV outside the other functionals' range for this value. Either side may be wrong, as where one determinant describes a species badly.", "ωB97M-V": 1.89, "PBE0-D3(BJ)": 1.7, "r²SCAN-D4": 1.78, "B2GP-PLYP-D3(BJ)": 2.51}, {"member": "Cu(dmae)2 (X = dmae, 2-dimethylaminoethoxo)", "note": "Cu(dmae)2⁻ has 2 stretched or broken Cu–N bonds (2.88, 3.82 Å). So this value isn't comparable with an intact ion's.", "ωB97M-V": 0.92, "PBE0-D3(BJ)": 0.78, "r²SCAN-D4": 0.71, "B2GP-PLYP-D3(BJ)": 1.42}, {"member": "Cu(dmap)2 (X = dmap, 1-dimethylamino-2-propoxo)", "note": "Cu(dmap)2⁻ has 2 stretched or broken Cu–N bonds (3.05, 3.90 Å). So this value isn't comparable with an intact ion's.", "ωB97M-V": 0.94, "PBE0-D3(BJ)": 0.79, "r²SCAN-D4": 0.7, "B2GP-PLYP-D3(BJ)": 1.43}], "agreement": {"margin": 0.05, "all methods": {"on_each_member's_sign": {"agree": 21, "disagree": 0}, "on_each_pair's_order": {"agree": 190, "disagree": 10, "too_close_to_tell": 10}}, "PBE0-D3(BJ) against ωB97M-V": {"on_each_member's_sign": {"agree": 21, "disagree": 0}, "on_each_pair's_order": {"agree": 199, "disagree": 1, "too_close_to_tell": 10}, "mean_difference": -0.192, "mean_absolute_difference_as_percent_of_the_mean_size": 8.1, "mean_absolute_difference_in_changes_between_members_as_percent_of_their_mean_size": 6.6}, "r²SCAN-D4 against ωB97M-V": {"on_each_member's_sign": {"agree": 21, "disagree": 0}, "on_each_pair's_order": {"agree": 196, "disagree": 4, "too_close_to_tell": 10}, "mean_difference": -0.32, "mean_absolute_difference_as_percent_of_the_mean_size": 13.5, "mean_absolute_difference_in_changes_between_members_as_percent_of_their_mean_size": 15.5}, "B2GP-PLYP-D3(BJ) against ωB97M-V": {"on_each_member's_sign": {"agree": 21, "disagree": 0}, "on_each_pair's_order": {"agree": 197, "disagree": 4, "too_close_to_tell": 9}, "mean_difference": 0.626, "mean_absolute_difference_as_percent_of_the_mean_size": 26.3, "mean_absolute_difference_in_changes_between_members_as_percent_of_their_mean_size": 17.4}, "CCSD(T) against ωB97M-V": {"on_each_member's_sign": {"agree": 11, "disagree": 0}, "on_each_pair's_order": {"agree": 49, "disagree": 0, "too_close_to_tell": 6}, "mean_difference": 0.124, "mean_absolute_difference_as_percent_of_the_mean_size": 4.8, "mean_absolute_difference_in_changes_between_members_as_percent_of_their_mean_size": 9.8}}}, {"quantity": "the peak of the total cross section for ionisation by electrons, in Å²", "methods_and_checks": ["The binary-encounter-Bethe (BEB) model, on PySCF's Hartree–Fock orbitals with its threshold moved to DFT's ionisation energy, or on G₀W₀'s levels from ωB97X-D3(BJ). Both have core potentials beyond Ne. On 1 measured peak cross section of a transition metal's compound, BEB on Hartree–Fock's levels is off by 0.30 Å² (2.0%), but that is too few to judge."], "members": [{"member": "CuCp2 (X = Cp)", "BEB on Hartree–Fock's levels": 24.0, "BEB on G₀W₀'s levels": 27.8}, {"member": "Cu(MeCp)2 (X = MeCp, methylcyclopentadienyl)", "BEB on Hartree–Fock's levels": 28.9, "BEB on G₀W₀'s levels": 33.6}, {"member": "Cu(allyl)2 (X = allyl, allyl)", "BEB on Hartree–Fock's levels": 17.3, "BEB on G₀W₀'s levels": 20.2}, {"member": "CuH2 (X = H)", "BEB on Hartree–Fock's levels": 4.01, "BEB on G₀W₀'s levels": 4.37}, {"member": "CuMe2 (X = Me)", "BEB on Hartree–Fock's levels": 9.29, "BEB on G₀W₀'s levels": 10.0}, {"member": "CuF2 (X = F)", "BEB on Hartree–Fock's levels": 4.93, "BEB on G₀W₀'s levels": 5.67}, {"member": "CuCl2 (X = Cl)", "BEB on Hartree–Fock's levels": 8.77, "BEB on G₀W₀'s levels": 9.46}, {"member": "CuBr2 (X = Br)", "BEB on Hartree–Fock's levels": 10.5, "BEB on G₀W₀'s levels": 11.1}, {"member": "CuI2 (X = I)", "note": "Hartree–Fock settled in another electronic state than DFT's, so the sum on its levels is rougher than usual.", "BEB on Hartree–Fock's levels": 12.4, "BEB on G₀W₀'s levels": 13.6}, {"member": "Cu(NH2)2 (X = NH2, amido)", "BEB on Hartree–Fock's levels": 8.08, "BEB on G₀W₀'s levels": 9.66}, {"member": "Cu(NMe2)2 (X = NMe2, dimethylamido)", "BEB on Hartree–Fock's levels": 18.0, "BEB on G₀W₀'s levels": 21.6}, {"member": "Cu(OH)2 (X = OH, hydroxo)", "BEB on Hartree–Fock's levels": 6.27, "BEB on G₀W₀'s levels": 7.56}, {"member": "Cu(OMe)2 (X = OMe, methoxo)", "BEB on Hartree–Fock's levels": 11.2, "BEB on G₀W₀'s levels": 13.1}, {"member": "Cu(O2CH)2 (X = O2CH, formato)", "BEB on Hartree–Fock's levels": 10.8, "BEB on G₀W₀'s levels": 12.9}, {"member": "Cu(OAc)2 (X = OAc, acetato)", "BEB on Hartree–Fock's levels": 15.4, "BEB on G₀W₀'s levels": 18.2}, {"member": "Cu(acac)2 (X = acac, acetylacetonato)", "BEB on Hartree–Fock's levels": 29.4, "BEB on G₀W₀'s levels": 34.5}, {"member": "Cu(hfac)2 (X = hfac, hexafluoroacetylacetonato)", "BEB on Hartree–Fock's levels": 31.2, "BEB on G₀W₀'s levels": 38.2}, {"member": "Cu(thd)2 (X = thd, 2,2,6,6-tetramethyl-3,5-heptanedionato)", "BEB on Hartree–Fock's levels": 59.2}, {"member": "Cu(Me-amd)2 (X = Me-amd, N,N'-dimethylacetamidinato)", "BEB on Hartree–Fock's levels": 30.8, "BEB on G₀W₀'s levels": 35.8}, {"member": "Cu(dmae)2 (X = dmae, 2-dimethylaminoethoxo)", "BEB on Hartree–Fock's levels": 29.5, "BEB on G₀W₀'s levels": 35.2}, {"member": "Cu(dmap)2 (X = dmap, 1-dimethylamino-2-propoxo)", "BEB on Hartree–Fock's levels": 34.5, "BEB on G₀W₀'s levels": 40.6}], "agreement": {"BEB on G₀W₀'s levels against BEB on Hartree–Fock's levels": {"on_each_member's_sign": {"agree": 20, "disagree": 0}, "on_each_pair's_order": {"agree": 189, "disagree": 1}, "mean_difference": 2.89, "mean_absolute_difference_as_percent_of_the_mean_size": 16.8, "mean_absolute_difference_in_changes_between_members_as_percent_of_their_mean_size": 20.7}}}, {"quantity": "the mean static electronic polarisability, in Å³", "methods_and_checks": ["ωB97M-V without its VV10 term, in PySCF, with all electrons in x2c-TZVPPall and diffuse functions. The polarisability is the electronic part alone, from the dipole in small static fields. The check that follows covers only the members that are marked as within it. On 16 measured polarisabilities (of hydrides, halides, three metallocenes and OsO4), ωB97M-V is off by a mean of 0.31 Å³ (3.6%), which passes the limit of 6% that was set beforehand, as do its trends."], "members": [{"member": "CuCp2 (X = Cp)", "ωB97M-V": 22.1}, {"member": "Cu(MeCp)2 (X = MeCp, methylcyclopentadienyl)", "ωB97M-V": 26.3}, {"member": "Cu(allyl)2 (X = allyl, allyl)", "ωB97M-V": 18.3}, {"member": "CuH2 (X = H)", "ωB97M-V": 5.31}, {"member": "CuMe2 (X = Me)", "ωB97M-V": 9.8}, {"member": "CuF2 (X = F)", "ωB97M-V": 3.23}, {"member": "CuCl2 (X = Cl)", "ωB97M-V": 10.2}, {"member": "CuBr2 (X = Br)", "ωB97M-V": 15.4}, {"member": "CuI2 (X = I)", "ωB97M-V": 31.9}, {"member": "Cu(NH2)2 (X = NH2, amido)", "ωB97M-V": 10.6}, {"member": "Cu(NMe2)2 (X = NMe2, dimethylamido)", "ωB97M-V": 27.0}, {"member": "Cu(OH)2 (X = OH, hydroxo)", "ωB97M-V": 6.39}, {"member": "Cu(OMe)2 (X = OMe, methoxo)", "ωB97M-V": 12.9}, {"member": "Cu(O2CH)2 (X = O2CH, formato)", "ωB97M-V": 8.71}, {"member": "Cu(OAc)2 (X = OAc, acetato)", "ωB97M-V": 12.8}, {"member": "Cu(acac)2 (X = acac, acetylacetonato)", "ωB97M-V": 25.3}, {"member": "Cu(hfac)2 (X = hfac, hexafluoroacetylacetonato)", "ωB97M-V": 25.9}, {"member": "Cu(thd)2 (X = thd, 2,2,6,6-tetramethyl-3,5-heptanedionato)", "ωB97M-V": 47.3}, {"member": "Cu(Me-amd)2 (X = Me-amd, N,N'-dimethylacetamidinato)", "ωB97M-V": 23.9}, {"member": "Cu(dmae)2 (X = dmae, 2-dimethylaminoethoxo)", "ωB97M-V": 22.0}, {"member": "Cu(dmap)2 (X = dmap, 1-dimethylamino-2-propoxo)", "ωB97M-V": 26.0}]}]}